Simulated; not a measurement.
{"formula": "Ca2NiRuSi2", "space_group": "P-4m2", "property": "band gap", "method": {"name": "HSE06, without phonons or spin–orbit coupling", "program": "dft", "known_error": "In our tests HSE06 closed several narrow gaps, of up to 0.3 eV, and an optical one of 0.75 eV. A zero can also be false where the real crystal has a lower symmetry."}, "values": {"band_gap_eV": 0.0}, "structure": {"cell": {"a": 4.032, "c": 6.996}, "sites": [["Ca", "2g", 0, 0.5, 0.328], ["Ni", "1a", 0, 0, 0], ["Ru", "1b", 0.5, 0.5, 0], ["Si", "2g", 0, 0.5, 0.8208]], "relaxed_in": "r²SCAN", "starting_structure": "a calculated one from the Open Quantum Materials Database"}, "ground_state": {"method": "r²SCAN", "program": "dft", "energy_above_hull_meV_per_atom": 23, "band_gap_eV": 0.0, "magnetic_order": "none"}, "run_times": {"this_property": ["HSE06 single point with band energies (6 atoms, 128 k-points, bands at 5 k-points): 67 s on 16 vCPUs (AMD EPYC)."]}}